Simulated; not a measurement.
{"formula": "Ca3Au4Zn2Sn2", "space_group": "P-3m1", "property": "optical response and colour of a metal", "method": {"name": "r²SCAN", "program": "dft", "known_error": "In our tests on 21 metals, its reflectance near 633 nm missed the measured one by 4 percentage points in the median, but by 19 to 28 in copper, TiN and AuAl₂, and in an earlier test by 38 in VN."}, "notes": ["The spectrum is that of independent particles, without local fields or spin–orbit coupling. The free electrons' damping isn't calculated, but taken as 0.1 eV. The transitions between bands are smeared by 0.1 eV, and their lifetimes, which would smooth peaks and dips, are left out.", "A reflectance is a flat surface's at normal incidence, and the colour is that of its mirror reflection in daylight. They and ε are means over polarisations. The film is free-standing and has that mean ε, and the sunlight is AM1.5G. The sphere is far smaller than the wavelength, and a value for a range is a mean over photon energy. The dip is the lowest clear local minimum from 390 to 750 nm, and its place is only rough.", "r²SCAN puts the filled d bands of Au too high, so any transitions from them begin too low, in a true metal by some tenths of an eV.", "The lowest plasmon is taken as the first energy at which ε₁ rises through zero with an ε₂ under 2, or under 5 if that zero is sharp. The strongest peak of energy loss can lie far higher. Over 8 eV ε₁ often grazes zero, so the plasmon can be many eV wide, and another zero could have counted. Its energy hasn't been tested against measurement."], "values": {"unscreened_plasma_energy_of_free_electrons_eV": 5.39, "least_unscreened_plasma_energy_over_polarisations_eV": 4.32, "polarisation_of_plasmon_and_onset": "across c", "lowest_plasmon_eV": 11.4, "interband_onset_eV": null, "reflectance_percent": {"450 nm": 52, "550 nm": 60, "633 nm": 66, "650 nm": 67}, "permittivity_at_633_nm": {"ε1": -9.5, "ε2": 14}, "dip_in_reflectance": {"wavelength_nm": 470, "reflectance_percent": 49}, "interband_ε2": {"0.5 eV": 23, "0.75 eV": 17, "1 eV": 21, "1.25 eV": 27, "1.5 eV": 24, "2 eV": 13, "3 eV": 9.5, "5 eV": 6.3}, "plasmonic_quality_−ε1/ε2_at_633_nm": 0.7, "colour_CIELAB": {"L*": 82, "a*": 2, "b*": 7, "C*": 7}, "sunlight_absorbed_by_an_opaque_piece_percent": 34, "daylight_through_a_10_nm_film_percent": 33, "width_of_hyperbolic_range_eV": 0.0, "absorption_of_a_small_sphere_in_water_um2_per_um3": {"400 to 700 nm": 22, "700 to 1350 nm": 5.1}, "mean_interband_ε2_from_800_to_2500_nm": 22}, "structure": {"cell": {"a": 4.599, "c": 13.956}, "sites": [["Ca", "1a", 0, 0, 0], ["Ca", "2c", 0, 0, 0.2626], ["Au", "2d", "1/3", "2/3", 0.1281], ["Au", "2d", "1/3", "2/3", 0.6211], ["Zn", "2d", "1/3", "2/3", 0.8631], ["Sn", "2d", "1/3", "2/3", 0.4168]], "relaxed_in": "r²SCAN", "starting_structure": "a calculated one from the Alexandria database"}, "ground_state": {"method": "r²SCAN", "program": "dft", "energy_above_hull_meV_per_atom": 125, "magnetic_order": "none"}, "notes_on_the_results": {"notes": ["The free electrons' plasma energy is 5.39 eV (5.8 across c and 4.3 along c). The plasmon is given for light polarised across c, where the crystal conducts best. That polarisation's ε₁ first rises through zero at 4.22 eV, but with an ε₂ of 3.4 that is too damped to count as a plasmon. With such a loss a zero counts only if its width is under a fifth of its energy, and this one's width is 1.30 eV. The lowest zero that is sharp, or has little loss, is the plasmon at 11.40 eV.", "Up to 8 eV, the mean ε₂ of the transitions between bands has local peaks of 28 at 1.2 eV, 13 at 2.8 eV and 6.3 at 5.0 eV. For light polarised across c, the ε₂ of the transitions between bands is already over 1 at 0.3 eV, the lowest energy that is looked at, so no onset is given. A clear window, in which it stays under 1 just above the plasmon, is looked for only where the plasmon lies under 5 eV.", "At 633 nm, depending on the polarisation, it reflects 65% across c and 67% along c, a contrast of 2 points.", "Between 0.5 and 5 eV, a small sphere of it in water absorbs with its most prominent peak at 3.64 eV, where its cross-section for each volume is 107 μm² per μm³ and ε is −3.4 + 3.0i for the polarisation that absorbs most. The sphere's plasmon needs ε₁ near −3.5 and a small ε₂.", "From 4.93 eV to 5.33 eV, ε₁ is negative for one polarisation and positive for another, and that is the widest of several such stretches. But to count as hyperbolic it has to be larger in size than ε₂ in both, and no such range is 0.05 eV wide. Within that stretch it comes nearest at 5.16 eV, where ε is −1.2 + 6.5i across c and 0.72 + 5.0i along c."]}, "run_times": {"this_property": ["r²SCAN single point with independent-particle optics (11 atoms, 288 k-points, 169 bands, k·p interpolation between the k-points): 3.2 min on 4 vCPUs (Intel Xeon)."]}}